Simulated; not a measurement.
{"formula": "Na3PS4", "space_group": "P-42_1c", "property": "piezoelectric response", "method": {"name": "r²SCAN, from the Berry phases and stresses of strained cells, the Born charges and the vibrations at Γ, at 0 K", "program": "dft", "known_error": "In our tests of r²SCAN on three crystals like wurtzite, d₃₃ was 2 to 20% from the measured one, and a soft crystal's coefficients, or those whose electrons' and atoms' parts largely cancel, can be much further off."}, "notes": ["The coefficients are the independent ones of one domain, in Voigt's notation, with x along a and y in the plane of a and b. e is for a held strain, and d for a free crystal. Both change sign in the inverted crystal.", "The remaining notes are on the crystal's structure and ground state.", "The gap in r²SCAN is typically 20 to 30% too narrow, by our tests."], "caution": "Some of these results are doubtful; see the notes after them.", "values": {"largest_longitudinal_e_C_per_m2": 0.38, "largest_longitudinal_d_pC_per_N": null, "largest_shear_d_pC_per_N": null, "size_of_hydrostatic_d_pC_per_N": 0.0, "largest_longitudinal_g_mV_m_per_N": null, "largest_thickness_coupling_k2_percent": 5.0, "largest_shear_thickness_coupling_k2_percent": null, "largest_clamped_film_e31f_C_per_m2": null, "largest_harvesting_figure_GPa": null, "e_C_per_m2": {"e14": 0.35, "e36": 0.31}, "d_pC_per_N": null, "elastic_constants_GPa": {"C11": 52.4, "C12": 11.0, "C13": 17.6, "C33": 42.8, "C44": 1.1, "C66": 13.4}}, "structure": {"cell": {"a": 6.925, "c": 7.114}, "sites": [["Na", "2a", 0, 0, 0], ["Na", "4d", 0, 0.5, 0.0844], ["P", "2b", 0, 0, 0.5], ["S", "8e", 0.151, 0.1914, 0.3349]], "relaxed_in": "r²SCAN", "starting_structure": "a measured one from the Crystallography Open Database"}, "ground_state": {"method": "r²SCAN", "program": "dft", "energy_above_hull_meV_per_atom": 0, "magnetic_order": "none"}, "notes_on_the_results": {"notes": ["Strain coefficients, for a free crystal, as calculated but too unsure to count: d₁₄ = 314 and d₃₆ = 22.9 pC/N.", "The longitudinal e is largest in size along (x, y, z) = (0.58, 0.58, 0.58), at +0.38 C/m². Of that, +0.27 comes from the electrons with the atoms held, and +0.11 from the atoms' shifts, to which the vibration at 77 cm⁻¹ (74% Na and 21% S, by kinetic energy) gives +0.23.", "A plate's most nearly longitudinal thickness vibration has a coupling k² of up to 5.0%, with the plate's normal along (x, y, z) = (0.54, 0.54, 0.65). Along it, the static permittivity with the cell held is 9.5, and the stiffness against stretching is 32 GPa. A shear thickness vibration's k² is too unsure to count as a result, since a small error in the forces would change it by more than a quarter.", "A clamped film's transverse coefficient e₃₁,f is too unsure to count as a result, since a small error in the forces would change it by more than a quarter.", "The strain coefficients d are too unsure to count one by one, since together they would change by more than a quarter with C₁₁, C₂₂, … C₆₆ each 1 GPa stiffer and the vibrations stiffer by their likely error. Most of that change comes from the elastic constants. So stiffened, the largest longitudinal d would be 20.4 pC/N, a plate's largest voltage coefficient g would be 218 mV m/N and the largest shear coefficient would be 43.0 pC/N. The crystal isn't polar, so an equal pressure on all sides gives no polarisation.", "Those oversensitive figures came out as follows: the shear k² 55.1%, e₃₁,f 1.02 C/m², e₃₁,f²/ε 8.1 GPa, the largest longitudinal d 125.1 pC/N, a plate's largest g 819.1 mV m/N and the largest shear coefficient 313.6 pC/N.", "The remaining notes are on the crystal's structure and ground state.", "An estimate puts this formula's other structure higher. It rests on a stored DFT result in the DFT code's r²SCAN+rVV10, shifted by a fit to the scale of the DFT code's r²SCAN. Only the shift depends on a structure that a learned potential relaxed."]}, "run_times": {"this_property": ["r²SCAN DFPT Γ-point phonons, permittivity and Born charges with their ground state (16 atoms, 48 k-points, further k-points of its own for the field's response): 53 s on 16 vCPUs (Intel Xeon).", "r²SCAN single point with Berry-phase polarisation, 5 runs (16 atoms, 4×4×4 k-mesh): 23 to 34 s each on 4 vCPUs (Intel Xeon), summing to 2.4 min.", "Together these used 24 vCPU-minutes."]}}